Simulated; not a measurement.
{"material": "amorphous SiO₂/largely crystalline HfO₂ with an oxide layer of 75% Ce and 25% Eu", "family": "dipole layers between amorphous silica and largely crystalline hafnia", "design": {"dopant": "Eu", "codopant": "Ce", "share": 75}, "added_cations_1e14_per_cm2": {"Ce": 5.44, "Eu": 1.81}, "method": "Learned potentials made this structure. NEP89 quenched the two films, and PET-MAD relaxed them, and then, with every mass set to 25 u, melted the middle of the stack at 5000 K, held it at 3200 K for 4.5 ps, cooled it to 1400 K in 9 ps and then to 100 K, and relaxed it. r²SCAN in VASP at 420 eV (PAW, Γ point, dipole correction) then relaxed it for up to 12 steps, towards 0.12 eV/Å. Atoms tagged 0 stayed where the potentials put them, and those tagged 2 moved as one body. A threshold shift is the vacuum step of a blank, which is the same stack with a layer of HfO₂, less this stack's. The learned potential is poor for open 4f shells, so it melted Y in place of Eu, and only the DFT relaxation tells the two apart. There Eu is trivalent, with its 4f electrons held in the core, so their levels are left out of the gap. Our DFT code has no PAW file of Eu, Gd or Yb with 4f in the core, so VASP calculated these cells. The undoped ones are our DFT code's.", "check_against_measurements": "This method missed its check: for six elements, differences between mean shifts were 0.32 V off, where 0.25 was allowed and predicting no change gives 0.44. That supports a large change's direction, and not its size. The other quantities are unchecked. No measured shift was compared for Ce. No measured shift was compared for Eu.", "limits": "There is no silicon channel, gate metal or fixed charge, and the layer was put at the interface by hand. The potentials have no explicit long-range electrostatics. PET-MAD's energies favour large dipoles more than r²SCAN's do, so it probably exaggerates differences between layers. The slab's free faces can set its gap. The melt's height is fixed by an assumed volume for each oxide, which the added thickness mostly repeats.", "note": "This is one small glass. Its step scatters from glass to glass by 0.6 to 1.2 V, depending on the layer, so only the mean of many is a prediction. A state's shares are of its weight inside VASP's PAW spheres, and another division would give other shares.", "zero_of_the_shifts": "The blank only adds HfO₂ to HfO₂, which should shift nothing, yet its vacuum step lies 0.26 ± 0.05 V from that of the stack with no layer, for an unknown cause. So the zero of these shifts is unsure by about that much, and those from the blank were mostly more negative than the measured ones.", "threshold_shift_of_all_cells_V": {"mean": -0.483, "standard_error": 0.062, "cells": 123, "mean_from_the_stack_with_no_layer": -0.203}, "r2SCAN": {"vacuum_step_hafnia_less_silica_eV": -0.633, "slab_gap_eV": 1.008, "highest_filled_state_shares": {"O": 0.93, "Si": 0.0, "Hf": 0.06, "Eu": 0.0, "Ce": 0.02}, "lowest_empty_state_shares": {"O": 0.01, "Si": 0.0, "Hf": 0.0, "Eu": 0.0, "Ce": 0.99}, "threshold_shift_V": -1.366, "largest_force_left_eV_per_angstrom": 0.156, "dopants": {"Ce": {"effective_coordination_number": 4.93, "oxygen_bond_angstrom": 2.227, "share_of_its_oxygens_on_Si": 0.16, "share_of_its_oxygens_on_Hf": 0.68}, "Eu": {"effective_coordination_number": 4.63, "oxygen_bond_angstrom": 2.275, "share_of_its_oxygens_on_Si": 0.6, "share_of_its_oxygens_on_Hf": 0.5}}, "Si_O_Si_bridges": 42, "oxygens_on_one_Si": 12, "O_O_bonds": 0}, "HSE06_on_that_structure": {"slab_gap_eV": 2.447}, "structure_from_the_learned_potentials": {"cell_angstrom": [10.5, 10.5, 29.0], "elements": "O O O O Si O O Si O O O Si O O Si O O Si O O O O O O O O O O Si O Si O Si O O Si O Si O O O O Si O Si O O Si O O Si Si Si O O Si O O O O O Si Si O Si Si O Si Si Si O O O O O O O O O O O Hf Hf O Hf Hf O O O O O O O O O O O O O Hf O Hf O Hf O O O Hf O O O O Hf O O O O O Hf O Hf O Hf Hf Hf Hf Hf Hf Hf Hf O O O Hf Hf O O Hf O O O Hf O Hf O O O O O Eu O O O Ce Ce Eu Ce Ce O O O O O Ce Ce O O", "tags": "10111101010011110011001101001001100010001001010101010111000000010100100111211111222121211122212122222212121112221111221211211111212212222222111211111111111111111111111", "positions_angstrom": [[10.377, 2.442, 12.229], [8.316, 8.392, 5.49], [2.956, 3.266, 11.405], [9.082, 1.04, 10.504], [9.908, 6.674, 13.098], [9.649, 5.715, 18.126], [6.318, 6.711, 5.311], [3.495, 1.757, 11.737], [1.421, 1.264, 5.565], [4.119, 1.341, 10.282], [6.534, 1.057, 5.99], [5.37, 5.598, 6.003], [4.236, 9.328, 10.203], [4.215, 5.104, 9.681], [8.497, 7.378, 10.826], [9.619, 7.82, 11.948], [9.181, 1.003, 5.631], [1.27, 0.757, 8.862], [7.245, 6.645, 11.448], [0.931, 1.93, 9.902], [0.269, 9.429, 5.766], [5.67, 9.144, 5.798], [4.606, 5.5, 17.942], [3.056, 7.436, 9.042], [2.613, 5.385, 7.606], [2.694, 5.738, 11.72], [7.86, 4.992, 8.167], [8.038, 2.604, 7.348], [3.769, 4.664, 11.193], [3.978, 0.631, 5.766], [2.709, 4.539, 6.222], [9.301, 6.289, 9.919], [2.752, 8.702, 10.036], [3.137, 3.019, 6.519], [5.168, 0.045, 8.063], [8.206, 8.943, 8.39], [1.587, 9.808, 9.599], [0.126, 0.5, 6.149], [1.202, 4.577, 5.63], [2.591, 0.856, 7.935], [2.468, 0.721, 12.482], [9.595, 8.329, 7.812], [6.825, 8.054, 6.073], [3.642, 7.436, 13.52], [2.78, 1.459, 6.434], [2.609, 10.329, 16.277], [8.992, 4.563, 5.828], [2.387, 7.054, 12.583], [10.44, 6.802, 5.837], [6.492, 0.26, 10.447], [10.389, 5.257, 6.31], [4.403, 6.775, 14.84], [3.793, 6.082, 8.447], [1.9, 1.89, 17.615], [9.361, 3.692, 10.022], [7.648, 0.942, 11.409], [3.939, 5.173, 5.334], [8.042, 10.459, 7.825], [7.034, 8.044, 7.702], [0.086, 0.824, 7.761], [4.993, 6.322, 7.404], [9.786, 8.22, 6.196], [7.77, 4.099, 6.818], [8.209, 8.733, 9.972], [9.235, 4.966, 9.037], [5.053, 0.139, 9.708], [6.305, 4.276, 6.159], [5.329, 0.082, 6.44], [10.041, 2.362, 10.661], [7.97, 1.132, 6.713], [10.423, 5.112, 7.945], [2.162, 8.251, 11.493], [6.02, 6.903, 14.805], [7.295, 2.46, 11.754], [5.682, 7.358, 23.634], [9.762, 0.399, 20.007], [4.669, 3.859, 20.099], [1.932, 3.737, 19.335], [6.988, 0.448, 19.868], [7.31, 9.223, 18.165], [8.445, 2.107, 21.872], [1.725, 9.104, 23.261], [4.311, 0.355, 22.162], [4.434, 9.159, 18.101], [9.558, 3.857, 22.161], [8.519, 7.472, 18.333], [5.723, 5.602, 21.678], [1.595, 3.917, 15.477], [8.082, 7.604, 16.403], [9.833, 7.5, 20.038], [8.124, 7.353, 23.687], [2.872, 0.354, 23.685], [3.196, 5.605, 21.873], [9.594, 5.119, 12.7], [0.431, 7.357, 23.633], [1.91, 7.797, 19.111], [5.682, 3.854, 23.636], [0.474, 9.103, 21.676], [2.872, 3.854, 23.689], [1.724, 5.604, 23.261], [8.123, 0.354, 23.685], [6.977, 9.104, 23.262], [10.375, 9.491, 14.345], [1.725, 2.102, 23.261], [7.195, 5.373, 17.559], [0.473, 5.605, 21.675], [9.871, 1.983, 17.884], [3.384, 0.438, 18.201], [7.039, 7.229, 19.643], [3.195, 2.106, 21.872], [8.447, 9.104, 21.872], [8.444, 5.606, 21.871], [0.579, 9.155, 19.637], [7.318, 2.146, 17.965], [7.182, 3.927, 19.681], [9.968, 9.207, 17.971], [8.123, 3.856, 23.688], [5.723, 2.096, 21.679], [5.857, 9.135, 19.576], [0.472, 2.096, 21.677], [3.54, 7.222, 18.016], [4.51, 0.353, 20.032], [6.975, 2.103, 23.263], [8.569, 3.825, 18.122], [5.003, 3.621, 14.05], [7.608, 5.789, 15.592], [0.711, 2.115, 19.42], [5.882, 5.49, 19.508], [4.31, 3.856, 22.165], [5.909, 2.212, 19.56], [2.872, 7.354, 23.686], [5.723, 9.102, 21.678], [1.827, 0.261, 19.496], [9.561, 0.356, 22.16], [6.975, 5.604, 23.263], [3.195, 9.105, 21.872], [0.432, 3.856, 23.631], [4.31, 7.356, 22.162], [5.683, 0.356, 23.634], [0.431, 0.355, 23.633], [4.24, 2.429, 15.439], [8.371, 0.446, 18.359], [2.098, 5.714, 17.61], [9.561, 7.355, 22.16], [8.653, 0.154, 16.212], [9.848, 3.713, 19.871], [8.983, 4.208, 15.952], [3.741, 7.525, 16.077], [4.638, 1.894, 12.901], [3.951, 0.439, 14.571], [0.362, 1.5, 14.577], [4.056, 5.162, 14.87], [1.013, 6.794, 13.426], [0.102, 0.142, 12.736], [3.121, 3.776, 17.225], [7.418, 4.574, 12.075], [0.414, 0.274, 16.264], [10.5, 3.692, 14.434], [4.546, 7.294, 19.958], [6.854, 4.289, 14.228], [5.867, 9.991, 14.786], [8.855, 6.914, 14.28], [5.08, 4.567, 12.135], [0.849, 5.615, 19.384], [7.706, 9.223, 14.854], [8.198, 0.044, 12.68], [4.528, 2.056, 18.061]]}, "structure_after_r2SCAN": {"cell_angstrom": [10.5, 10.5, 29.0], "elements": "O O O O Si O O Si O O O Si O O Si O O Si O O O O O O O O O O Si O Si O Si O O Si O Si O O O O Si O Si O O Si O O Si Si Si O O Si O O O O O Si Si O Si Si O Si Si Si O O O O O O O O O O O Hf Hf O Hf Hf O O O O O O O O O O O O O Hf O Hf O Hf O O O Hf O O O O Hf O O O O O Hf O Hf O Hf Hf Hf Hf Hf Hf Hf Hf O O O Hf Hf O O Hf O O O Hf O Hf O O O O O Eu O O O Ce Ce Eu Ce Ce O O O O O Ce Ce O O", "tags": "10111101010011110011001101001001100010001001010101010111000000010100100111211111222121211122212122222212121112221111221211211111212212222222111211111111111111111111111", "positions_angstrom": [[10.277, 2.432, 12.223], [8.316, 8.392, 5.49], [2.918, 3.303, 11.324], [9.048, 1.029, 10.46], [9.957, 6.675, 13.104], [9.589, 5.858, 18.057], [6.318, 6.711, 5.311], [3.478, 1.81, 11.686], [1.421, 1.264, 5.565], [4.143, 1.379, 10.257], [6.534, 1.057, 5.99], [5.37, 5.598, 6.003], [4.209, 9.354, 10.199], [4.222, 5.121, 9.684], [8.482, 7.405, 10.846], [9.615, 7.819, 11.967], [9.181, 1.003, 5.631], [1.27, 0.757, 8.862], [7.203, 6.732, 11.477], [0.911, 1.908, 9.921], [0.269, 9.429, 5.766], [5.67, 9.144, 5.798], [4.545, 5.686, 17.859], [3.058, 7.441, 9.029], [2.613, 5.385, 7.606], [2.666, 5.771, 11.718], [7.86, 4.992, 8.167], [8.038, 2.604, 7.348], [3.739, 4.7, 11.184], [3.978, 0.631, 5.766], [2.709, 4.539, 6.222], [9.249, 6.265, 9.957], [2.738, 8.709, 10.011], [3.137, 3.019, 6.519], [5.168, 0.045, 8.063], [8.206, 8.943, 8.39], [1.569, 9.798, 9.566], [0.126, 0.5, 6.149], [1.202, 4.577, 5.63], [2.591, 0.856, 7.935], [2.443, 0.751, 12.386], [9.595, 8.329, 7.812], [6.825, 8.054, 6.073], [3.674, 7.513, 13.455], [2.78, 1.459, 6.434], [2.481, 10.396, 16.325], [8.992, 4.563, 5.828], [2.396, 7.107, 12.562], [10.44, 6.802, 5.837], [6.479, 0.228, 10.444], [10.389, 5.257, 6.31], [4.394, 6.886, 14.81], [3.793, 6.082, 8.447], [1.829, 2.026, 17.572], [9.349, 3.676, 9.994], [7.629, 0.935, 11.379], [3.939, 5.173, 5.334], [8.042, 10.459, 7.825], [7.034, 8.044, 7.702], [0.086, 0.824, 7.761], [4.993, 6.322, 7.404], [9.786, 8.22, 6.196], [7.77, 4.099, 6.818], [8.236, 8.748, 9.971], [9.235, 4.966, 9.037], [5.044, 0.146, 9.699], [6.305, 4.276, 6.159], [5.329, 0.082, 6.44], [10.003, 2.346, 10.64], [7.97, 1.132, 6.713], [10.423, 5.112, 7.945], [2.139, 8.28, 11.466], [6.015, 7.025, 14.789], [7.263, 2.45, 11.721], [5.561, 7.515, 23.551], [9.631, 0.54, 19.931], [4.551, 4.02, 20.006], [1.806, 3.883, 19.266], [6.858, 0.6, 19.764], [7.245, 9.347, 18.109], [8.323, 2.263, 21.789], [1.603, 9.26, 23.178], [4.19, 0.512, 22.078], [4.353, 9.323, 18.052], [9.437, 4.013, 22.078], [8.378, 7.573, 18.281], [5.602, 5.758, 21.595], [1.479, 4.041, 15.448], [8.088, 7.755, 16.317], [9.699, 7.665, 19.942], [8.003, 7.509, 23.604], [2.751, 0.511, 23.602], [3.074, 5.762, 21.79], [9.693, 5.115, 12.676], [0.31, 7.513, 23.55], [1.798, 7.98, 19.023], [5.561, 4.011, 23.553], [0.353, 9.259, 21.593], [2.751, 4.011, 23.606], [1.603, 5.761, 23.178], [8.002, 0.51, 23.602], [6.855, 9.26, 23.179], [10.275, 9.559, 14.378], [1.604, 2.259, 23.178], [7.17, 5.633, 17.559], [0.352, 5.762, 21.591], [9.786, 2.11, 17.82], [3.285, 0.588, 18.199], [6.909, 7.398, 19.606], [3.074, 2.262, 21.789], [8.325, 9.26, 21.789], [8.323, 5.762, 21.788], [0.457, 9.306, 19.576], [7.232, 2.313, 17.914], [7.058, 4.096, 19.607], [9.882, 9.386, 17.885], [8.002, 4.013, 23.605], [5.601, 2.253, 21.596], [5.769, 9.288, 19.51], [0.351, 2.252, 21.594], [3.45, 7.392, 17.951], [4.384, 0.507, 19.974], [6.854, 2.259, 23.18], [8.475, 3.97, 18.105], [4.961, 3.707, 14.056], [7.578, 5.913, 15.572], [0.598, 2.263, 19.37], [5.761, 5.661, 19.464], [4.188, 4.012, 22.082], [5.807, 2.38, 19.498], [2.751, 7.511, 23.603], [5.602, 9.259, 21.595], [1.68, 0.411, 19.43], [9.44, 0.512, 22.076], [6.854, 5.761, 23.18], [3.074, 9.261, 21.788], [0.311, 4.013, 23.547], [4.189, 7.513, 22.079], [5.561, 0.512, 23.551], [0.31, 0.511, 23.55], [4.129, 2.546, 15.409], [8.262, 0.596, 18.293], [2.05, 5.876, 17.565], [9.44, 7.512, 22.076], [8.558, 0.331, 16.131], [9.732, 3.853, 19.8], [8.872, 4.281, 15.971], [3.712, 7.683, 16.009], [4.574, 2.005, 12.883], [3.817, 0.518, 14.555], [0.518, 1.501, 14.493], [4.054, 5.272, 14.855], [1.043, 6.896, 13.445], [0.097, 0.172, 12.749], [3.042, 3.922, 17.217], [7.421, 4.61, 12.057], [0.329, 0.327, 16.29], [10.376, 3.674, 14.465], [4.415, 7.44, 19.877], [6.816, 4.37, 14.233], [5.787, 10.12, 14.728], [8.887, 6.837, 14.279], [5.038, 4.605, 12.146], [0.756, 5.795, 19.333], [7.629, 9.335, 14.826], [8.185, 0.053, 12.656], [4.447, 2.188, 18.006]]}, "run_times": ["melt and quench of 2 cells with the learned potential PET-MAD, 64 runs (167 atoms): 2,068 to 5,262 s each on 4 vCPUs (AMD EPYC, Intel Xeon).", "r²SCAN relaxation in VASP, 128 runs (167 atoms): 1,281 to 13,931 s each on 16 vCPUs (AMD EPYC, Intel Xeon).", "HSE06 single point in VASP, 4 runs (167 atoms): 1,666 to 3,541 s each on 16 vCPUs (AMD EPYC, Intel Xeon)."]}